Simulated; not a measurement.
{"formula": "C14H16O2", "space_group": "P-1", "property": "spin–orbit splittings at the band edges", "method": {"name": "r²SCAN with spin–orbit coupling", "program": "dft", "known_error": "In our tests on 11 semiconductors with no atom heavier than tellurium, r²SCAN's split-off energies were typically 5% under the measured ones (in Carrier and Wei, arXiv:cond-mat/0403409), while its gaps are usually too narrow, and its spin splittings have had only one test against measurement (Sakano et al., arXiv:1205.3005)."}, "notes": ["The bands, and so the gap, were made self-consistent with spin–orbit coupling, with no atom moved.", "The crystal has an inversion, which with time reversal keeps every level twofold, so no band's spins are split.", "Coordinates of k are in the reciprocal axes of the conventional cell.", "The remaining notes are on the crystal's structure and ground state.", "In a crystal of molecules, the gap in r²SCAN+rVV10 was typically 35 to 45% narrower than by G₀W₀ in our tests."], "structure": {"cell": {"a": 6.556, "b": 7.513, "c": 11.771, "alpha": 95.19, "beta": 98.52, "gamma": 116.26}, "sites": [["C", "2i", 0.0104, 0.1873, 0.3793], ["C", "2i", 0.023, 0.9841, 0.7159], ["C", "2i", 0.0345, 0.1834, 0.1042], ["C", "2i", 0.0443, 0.5153, 0.6628], ["C", "2i", 0.1189, 0.4804, 0.7836], ["C", "2i", 0.1382, 0.9524, 0.8302], ["C", "2i", 0.1768, 0.7463, 0.6645], ["C", "2i", 0.2093, 0.536, 0.3694], ["C", "2i", 0.2356, 0.3758, 0.3928], ["C", "2i", 0.2296, 0.7073, 0.9839], ["C", "2i", 0.2661, 0.6854, 0.8636], ["C", "2i", 0.2841, 0.8509, 0.7942], ["C", "2i", 0.3731, 0.5552, 0.8282], ["C", "2i", 0.3955, 0.7419, 0.369], ["H", "2i", -0.0079, 0.1334, 0.4628], ["H", "2i", -0.002, 0.3573, 0.8187], ["H", "2i", 0.0856, 0.4298, 0.5973], ["H", "2i", 0.1401, 0.1183, 0.0744], ["H", "2i", 0.1411, 0.0135, 0.2784], ["H", "2i", 0.1391, 0.1304, 0.6968], ["H", "2i", 0.1487, 0.3331, 0.1555], ["H", "2i", 0.2495, 0.0969, 0.8884], ["H", "2i", 0.3096, 0.7845, 0.6121], ["H", "2i", 0.3627, 0.8577, 0.4142], ["H", "2i", 0.4029, 0.3776, 0.4175], ["H", "2i", 0.3997, 0.7677, 0.2791], ["H", "2i", 0.4269, 0.4843, 0.8942], ["H", "2i", 0.4658, 0.9641, 0.8056], ["H", "2i", 0.4864, 0.6061, 0.7669], ["H", "2i", 0.433, 0.2373, 0.5897], ["O", "2i", 0.0906, 0.7921, 1.0008], ["O", "2i", 0.3128, 0.6569, 0.0664]], "relaxed_in": "r²SCAN+rVV10", "starting_structure": "a measured one from the Crystallography Open Database"}, "values": {"r²SCAN_gap_without_the_coupling_eV": 4.74, "r²SCAN_gap_with_the_coupling_eV": 4.74, "valence_top_at": "near k = (−0.46, 0.56, 0.08)", "conduction_bottom_at": "near k = (−0.46, 0.56, 0.08)", "valence_spin_splitting_meV": 0, "valence_spin_splitting_coefficient_α_eV_Å": 0, "conduction_spin_splitting_meV": 0, "conduction_spin_splitting_coefficient_α_eV_Å": 0}, "ground_state": {"method": "r²SCAN+rVV10", "program": "dft", "energy_above_hull_meV_per_atom": 165, "magnetic_order": "none"}, "notes_on_the_results": {"notes": ["Without the coupling, neither edge is a threefold level that lies clear of the other bands, so no split-off energy is given.", "The remaining notes are on the crystal's structure and ground state.", "Its volume ends 7% smaller than in the measured structure from which it began. The calculation leaves out thermal and zero-point expansion."]}, "run_times": {"this_property": ["r²SCAN single point, 2 runs (64 atoms): 10 s (24 k-points) and 21 s (90 k-points) on 16 vCPUs (Intel Xeon).", "r²SCAN single point with band energies, 2 runs (64 atoms, 24 k-points): 18 s (bands at 24 k-points) and 22 s (bands at 87 k-points) on 16 vCPUs (Intel Xeon).", "r²SCAN+SOC single point with band energies (64 atoms, 24 k-points, with a search for the band edges over many further k-points): 22 s on 16 vCPUs (Intel Xeon).", "Together these used 25 vCPU-minutes."]}}